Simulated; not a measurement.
{"fragment": "CH3CH(CH3)N", "formula": "C3H7N", "face": "η₂-CuAl(001)", "about": "Part of a network of reactions for the thermal atomic layer deposition of CuAl on itself. The slab was cut from the crystal at rev-vdW-DF2's lattice (a = 12.064, b = 4.085, c = 6.914 Å), and is 11.3 Å thick, with its lowest 70% of atoms held and Al and Cu outermost. That cell is monoclinic, with β = 124.9°. In rev-vdW-DF2 it had the lowest surface energy of 43 endings of 6 low-index faces that aren't polar, each in its smallest cell, at chemical potentials midway between those of the film's equilibria with its two neighbouring solids. In rev-vdW-DF2's tests of this slab with Cl, CO and an adatom, a finer k-mesh than the energies' moved an energy of adsorption by up to 0.02 eV (1.6%), a wider cell (where the site was the same) by 0.01 eV (1.1%), and more held layers by 0.05 eV (3.6%), where the percentages are of those energies' mean size. The film is taken to be this form of the crystal, though it may grow in another, or be amorphous.", "method": "Plane-wave PAW DFT. rev-vdW-DF2 made the structures and vibrations, from starts that learned potentials proposed, and r²SCAN+rVV10, optB88-vdW and RPBE are single points on those structures. optB88-vdW is close kin to rev-vdW-DF2, so their agreement shows little, and RPBE has no dispersion, so it binds large fragments too weakly. A star marks what is adsorbed. Each fragment is alone in its cell on a clean face, where a film that grows is crowded and rough. Energies are electronic, with no zero-point energy unless they say so. The slab is Al60Cu55, with its lowest 80 atoms held, in a cell of 1.23 nm² by 27.5 Å, with a dipole correction. Its k-mesh is 2×2 shifted for structures and 3×3 shifted for energies, which are extrapolated from a Gaussian smearing of 0.2 eV. Each energy had a search for lower electronic states. rev-vdW-DF2's also tested for a magnet, and the other methods have spin only where it found one. Free molecules and solids were relaxed in rev-vdW-DF2 too, in cells and meshes of their own, and each method has one cutoff for them and the slab. Atoms count as bonded within 1.22 times the sum of their covalent radii plus 0.1 Å, and hollows of different stacking aren't told apart. Wavenumbers are with the slab held still, so by the reduced mass the stretch of a bond to one of its atoms is too low, by up to about half where that atom is much the lighter.", "search": "The learned potential PET-MAD relaxed 112 starts, which were made by docking it at random sites. It then tried 64 changes to the lowest. Another learned potential relaxed 144 more starts. DFT relaxed 5 of the proposed structures.", "known_errors": ["Against 9 binding energies of H, O and small molecules on Ru, Rh and Ir, derived from measurements, the mean absolute error was 0.33 eV (29% of the mean size) in rev-vdW-DF2, 0.49 (43%) in r²SCAN+rVV10, 0.33 (29%) in optB88-vdW and 0.29 (25%) in RPBE. In rev-vdW-DF2, all of them were too strong. RPBE's error is mostly that of NH₃ and two alkanes, which it binds too weakly or not at all. In rev-vdW-DF2, 7 differences between them of over 0.2 eV (0.61 on average) were 25% off, and 100% had the right sign. So rev-vdW-DF2 missed our pass mark (0.2 eV and 25%, with differences under 50% off and 85% right in sign). Trends between faces are barely tested. No measured case had a halogen, a precursor or a large ligand, or was on Mo or a compound.", "A random 75 early fragments were searched again, about three times as hard and from another seed. In rev-vdW-DF2 that found a state over 0.1 eV lower (3% of a mean formation energy) in 6 of them, by at most 0.8 eV. The larger ones among them had had about 50 to 65 starts on PET-MAD, where later ones have 112."], "first_starts_that_became_something_else_on_PET-MAD": {"CH3C(CH3)N* + H*": 3, "CH3CHNCH3*": 1}, "formation_energy_eV": {"reaction": "3 CH4(g) + NH3(g) → CH3CH(CH3)N* + 4 H2(g)", "rev-vdW-DF2": 1.57, "r²SCAN+rVV10": 1.81, "optB88-vdW": 1.42, "RPBE": 2.89, "range": "1.47 eV, 76% of their mean size (0.39 eV without RPBE)", "signs": "agree"}, "in_rev-vdW-DF2": {"bonded": "N to 2 Al and 1 Cu", "bonds_to_the_slab_Å": {"N11–Al(s)": [1.89, 1.89], "N11–Cu(s)": [2.22]}, "own_bonds_Å": {"C1–C5": 1.53, "C5–C7": 1.53, "C5–N11": 1.49}, "bader_charge_e": -1.43, "bader_charges_e": {"C1": 0.01, "C5": 0.35, "C7": 0.01, "N11": -1.74}, "work_function_eV": {"clean": 4.09, "with_it": 3.68}, "d_band_centre_of_the_bonded_atoms_when_clean_eV": -3.45, "largest_move_of_a_slab_atom_Å": 0.17, "wavenumbers_cm-1": "42 60 85 167 225 261 275 291 400 515 603 819 896 924 947 1086 1116 1142 1285 1307 1345 1362 1419 1429 1438 1443 2878 2908 2913 2971 2974 3001 3008", "structure_Å": "C1 0.00 0.00 3.11; H2 0.90 0.52 2.74; H3 -0.88 0.60 2.84; H4 0.07 -0.04 4.21; C5 -0.11 -1.40 2.51; H6 0.80 -1.97 2.80; C7 -1.33 -2.14 3.05; H8 -1.38 -3.17 2.64; H9 -1.28 -2.23 4.15; H10 -2.25 -1.61 2.77; N11 -0.14 -1.34 1.02; Al(s) -0.79 -2.70 -0.12; Cu(s) -1.81 -0.33 -0.02; Al(s) 0.77 -0.06 -0.03"}, "run_times": ["a search for a fragment's poses with the learned potential PET-MAD (126 atoms): 789 s on 16 vCPUs (AMD EPYC).", "relaxations with a learned potential, and not DFT (126 atoms): 32 s on one shared H100.", "rev-vdW-DF2 relaxation of a slab, 6 runs (115 to 126 atoms): 109 to 1,272 s each on 16 vCPUs (AMD EPYC, Intel Xeon).", "rev-vdW-DF2 single point on a slab, with a search for lower electronic states, 3 runs (115 to 126 atoms): 61 to 696 s each on 16 vCPUs (AMD EPYC, Intel Xeon).", "r²SCAN+rVV10 single point on a slab, with a search for lower electronic states, 2 runs (115 to 126 atoms): 171 to 268 s each on 16 vCPUs (AMD EPYC, Intel Xeon).", "optB88-vdW single point on a slab, with a search for lower electronic states, 2 runs (115 to 126 atoms): 91 to 266 s each on 16 vCPUs (AMD EPYC, Intel Xeon).", "RPBE single point on a slab, with a search for lower electronic states, 2 runs (115 to 126 atoms): 43 to 46 s each on 16 vCPUs (AMD EPYC).", "rev-vdW-DF2 force constants of an adsorbate by finite differences in the DFT code, 2 runs (126 atoms): 1,451 to 1,738 s each on 16 vCPUs (Intel Xeon)."]}